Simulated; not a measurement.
{"formula": "RbAg2ZnF5", "space_group": "Immm", "property": "Bader charges", "method": {"name": "r²SCAN, with Bader's analysis of the density", "program": "our DFT code", "known_error": "In our tests on over 100 crystals, our DFT code's and VASP's mean charges of an element differed by 0.01 e in the median, and by about 0.3 e at most, in perchlorates, where our DFT code's match a calculation with all the electrons."}, "notes": ["A Bader charge is not an oxidation state: in a salt it's usually smaller, and in an alloy it also counts how the atoms share the space.", "Our own script averages the atoms' charges, and gives any maximum of the density on a bond between two like atoms of a non-metal or metalloid to those atoms.", "The remaining notes are on the crystal's structure and ground state.", "r²SCAN puts Cu's and Ag's filled d levels too high, so such a compound's gap is typically 1 to 2 eV too narrow, and can close."], "structure": {"cell": {"a": 4.001, "b": 5.955, "c": 11.45}, "sites": [["Rb", "2a", 0, 0, 0], ["Ag", "4j", 0.5, 0, 0.2822], ["Zn", "2c", 0.5, 0.5, 0], ["F", "2d", 0.5, 0, 0.5], ["F", "8l", 0, 0.2348, 0.3719]], "relaxed_in": "r²SCAN", "starting_structure": "a calculated one from the Alexandria database"}, "values": {"mean_charges_e": {"Rb": 0.9, "Ag": 0.77, "Zn": 1.5, "F": -0.79}, "mean_basin_volumes_Å3": {"Rb": 23.7, "Ag": 19.9, "Zn": 8.1, "F": 13.0}}, "ground_state": {"method": "r²SCAN", "program": "our DFT code", "energy_above_hull_meV_per_atom": 39, "magnetic_order": "none"}, "run_times": {"this_property": ["Our DFT code, r²SCAN single point with Bader charges (9 atoms, 320 k-points): 20 s on 4 vCPUs (Intel Xeon)."]}}